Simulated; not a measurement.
{"formula": "Sr2ZrO4", "space_group": "Pbam", "property": "point defect", "of": {"defect": "Tb on Sr's site"}, "method": {"name": "HSE06 supercell at one k-point, with the atoms held where r²SCAN left them after a search in PBEsol, and corrected for its size, with the 4f electrons of Tb held in the core, as many as Tb³⁺ has", "program": "VASP 6.6.1, with our DFT code for the band gap and the permittivities, and pydefect 0.10.1 for the correction", "known_error": "This sort of defect wasn't checked systematically, but donors' levels deeper than 0.1 eV were 0.3 eV from measured ones on average, and anion vacancies' 0.5 eV; any level at which the 4f shell of Tb gains or loses an electron is missing, and so is any charge that needs one."}, "notes": ["Charges from +1 to −1 were calculated, in a supercell of 84 atoms whose images lie 11.8 Å apart. There, at one mean-value k-point, away from Γ, VASP relaxed ten defect structures with PBEsol, and then, with r²SCAN, the best at each charge that the defect held. A relaxation stops, often at its first step in the second functional, once it is predicted to gain under 4 meV more in the first or 8 meV in the second, and that gain is counted. One that runs out of steps may have up to 50 meV left. The size correction (after Kumagai and Oba) uses a static permittivity of 12 to 50 by axis.", "Only the nearest neighbours are listed, so longer bonds may be left out.", "The remaining notes are on the crystal's structure and ground state.", "The gap in r²SCAN is typically 20 to 30% too narrow, by our tests."], "caution": "Some of these results are doubtful; see the notes after them.", "structure": {"cell": {"a": 6.052, "b": 10.252, "c": 3.381}, "sites": [["Sr", "4g", 0.0669, 0.3204, 0], ["Zr", "2b", 0, 0, 0.5], ["O", "4g", 0.2146, 0.0458, 0], ["O", "4h", 0.1322, 0.8139, 0.5]], "relaxed_in": "r²SCAN", "starting_structure": "a calculated one from the Open Quantum Materials Database"}, "values": {"host_band_gap_eV": 5.11, "stable_charges": [1, 0], "further_charges_may_be_stable": true, "transition_levels": [{"charges": "+1/0", "above_valence_band_eV": null, "below_conduction_band_eV": null}]}, "ground_state": {"method": "r²SCAN", "program": "our DFT code", "energy_above_hull_meV_per_atom": 30, "magnetic_order": "none"}, "notes_on_the_results": {"notes": ["VASP then ran HSE06 on two of the defect's structures and on the perfect cell, with the atoms held. Those are the states that were stable in r²SCAN or might become so, and the hybrid hasn't tested any other charge. The valence-band top is the perfect cell's highest level, moved by r²SCAN's step from its k-point to the true top, and the gap of 5.1 eV is HSE06's by our DFT code.", "As the Fermi level rises through the gap, the defect's charge goes from +1 to 0. (+1/0) isn't settled: at a charge of 0, the study in r²SCAN, with self-interaction taken out, traps its electron, and the hybrid binds it less than that study does, and by under 0.6 eV if at all, on a structure from that study. It isn't known whether the defect can turn negative.", "Counting from the valence-band top, the study from r²SCAN's energies, in the same gap, has (+1/0) at 4.61 eV. That study's energy at a charge of 0 isn't plain r²SCAN's, whose self-interaction tends to spread a carrier. The trapped electron's energy is taken from its orbital, as calculated in the same structure without that carrier.", "At a charge of +1, it has 7 O at 2.31 to 2.89 Å, where Sr had 7 O at 2.49 to 2.95 Å.", "With self-interaction taken out, the study in r²SCAN traps an electron 0.50 eV from the conduction-band bottom, at a charge of 0. Methods can differ by half an eV or more on such a carrier, even on one structure.", "The 4f electrons of Tb are held in the core, so any band edge, level or trapping that they would bring is left out. At a charge of −1 the extra electrons spread widely from each of the search's usual starting structures that settled in PBEsol, whose conduction band lies too low. So four distorted starting structures were relaxed again at a k-point where that band lies 0.49 eV higher. None gave a settled structure with those electrons localised in the gap. A DX centre isn't ruled out.", "These further numbers aren't settled. A state at a charge of 0 isn't counted, since a carrier is bound less than in r²SCAN with its self-interaction taken out. If it is counted, then by HSE06's own states, at +1 and 0, (+1/0) lies 0.05 eV below the conduction-band bottom.", "No starting structure put a second electron into the first one's distortion, so a state with two may lie lower than any here, which would deepen its level or add one.", "HSE06 often makes so wide a gap too narrow, by a few tenths of an eV or, in the widest, by over 2 eV, so levels may lie further from one edge or both than is given, and one just inside the true gap may be missed.", "The remaining notes are on the crystal's structure and ground state.", "Another structure of this formula, one built by analogy in space group P4_2/ncm, lies 15 meV per atom below the crystal."]}, "run_times": {"this_property": ["Our DFT code, r²SCAN single point (14 atoms, 48 k-points): 11 s on 4 vCPUs (AMD EPYC).", "Our DFT code, HSE06 single point with band energies (14 atoms, 30 k-points, bands at 3 k-points): 43 s on 16 vCPUs (AMD EPYC).", "Our DFT code, r²SCAN single point with band energies (14 atoms, 135 k-points, bands at 4 k-points): 17 s on 4 vCPUs (AMD EPYC).", "Our DFT code, r²SCAN DFPT Γ-point phonons, permittivity and Born charges with their ground state (14 atoms, 48 k-points, further k-points of its own for the field's response): 21 s on 16 vCPUs (AMD EPYC).", "pydefect, finite-size charge corrections, 13 runs: 2 to 4 s each on 4 vCPUs, summing to 37 s.", "Its runs, timed or not, include those on the perfect crystal, and the semilocal search for the defect's structures."]}}